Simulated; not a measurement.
{"reaction": "Ga(NMe2)3 + H2O → Ga(NMe2)2(OH) + HNMe2", "what": "Exchange of NMe2 in tris(dimethylamido)gallium with H2O, in the gas", "ligands": {"NMe2": "dimethylamido", "OH": "hydroxo"}, "about": "Each species is calculated as one uncharged molecule in vacuum, in its lowest form found, whatever its form in a real solid, liquid or vapour. Molecules are chosen to fill series, and some have never been made.", "series": ["Exchange of NMe2 in M(NMe2)3 with H2O, in the gas", "Exchange of X in GaX3 with H2O, in the gas", "Exchange of NMe2 in Ga(NMe2)3 with a co-reactant, in the gas"], "method": {"program": "The DFT code, in Gaussian basis sets, with all electrons and scalar relativity (X2C).", "structures": "Shapes, conformers and spins were searched with the learned potential OrbMol-v2. The lowest few of each spin were then relaxed in PBE0-D3(BJ), which also gave the harmonic vibrations. That used x2c-TZVPPall on C and H, and the energies' basis on other atoms.", "energies": "Single points on those structures, each with a search for lower electronic states, in x2c-TZVPPall (quadruple zeta from K on) with added diffuse functions, and with no counterpoise correction. Open shells are unrestricted, and so is a singlet where that lowers it. Each species has the spin that is lowest in ωB97M-V, which is the main method. ωB97M(2) is a double hybrid.", "CCSD(T)": "On restricted Hartree–Fock orbitals, in x2c-TZVPPall, plus MP2's change on going to x2c-QZVPPall with added diffuse functions. Hf to Hg instead have cc-pwCVTZ-PP and cc-pwCVQZ-PP, with core potentials. The valence is correlated, with any shells just under it, and the rest is frozen. It isn't extrapolated to a complete basis.", "thermal_terms": "An ideal gas at 1 bar, of rigid rotors with PBE0-D3(BJ)'s unscaled harmonic vibrations. The entropy of modes under about 100 cm⁻¹ is damped by Grimme's formula. Only one conformer counts, so entropies and free energies of floppy molecules are rough. All the methods share these terms, and the spin–orbit shift.", "charges_and_bond_orders": "Intrinsic charges and spin populations come from the DFT code's own form of intrinsic atomic orbitals, and bond orders are Wiberg–Mayer indices in similar orbitals.", "spin_orbit_coupling": "Only degenerate radicals' first-order lowering is counted, from their PBE0 orbitals, or for a free atom from the DFT code's built-in PBE atom."}, "check_against_measurements": "This reaction counts as unchecked, as the check had too few cases like it. On 30 measured exchange enthalpies (nearly all the mean, per ligand, of replacing all of a centre's halides, methyls or hydrides with HF or water), ωB97M-V is off by a mean of 5 kJ/mol (11%), and passes the marks that were set beforehand.", "check_of_the_search": "Of 139 random reactions that were searched again, with 2.5 times the effort and other random starts, 0 of 263 species and 2 of 32 saddles came out over 4 kJ/mol lower. The largest fall in a barrier was 41 kJ/mol (13%). The reaction enthalpies moved by a mean of 0.1 kJ/mol (0.04%). That leaves out 1 whose repeat hadn't ended.", "products_less_reactants": {"enthalpy_at_298_K_kJ_per_mol": {"ωB97M-V": -22.5, "PBE0-D3(BJ)": -21.6, "r²SCAN-D4": -24.9, "ωB97M(2)": -23.5, "CCSD(T)": -20.3}, "agreement": "The 5 values agree on its sign. They span 5 kJ/mol, or 20% of ωB97M-V's.", "its_parts_kJ_per_mol": {"ωB97M-V electronic energy": -25.7, "spin–orbit shift": 0.0, "PBE0-D3(BJ) zero-point energy": 7.2, "heating to 298 K": -3.9}, "PBE0-D3(BJ)_entropy_at_298_K_J_per_mol_K": 41, "ωB97M-V_Gibbs_energy_at_1_bar_kJ_per_mol": {"298 K": -35, "500 K": -44, "700 K": -53}, "D3(BJ)_dispersion's_part_of_PBE0's_value_kJ_per_mol": 10.2}, "barrier": {"path": "One step, in the reactant's spin, in which one molecule of the co-reactant binds to the centre, and passes a hydrogen to the leaving ligand's donor atom. No other mechanism was searched, and one may be faster. Any complex of the two reactants isn't calculated here. Where a Lewis acid meets a base such as NH3 or H2O, the barrier from their complex can be higher by 100 kJ/mol or more.", "search": "It's the lowest found in 32 tries with the learned potential OrbMol-v2, refined in PBE0-D3(BJ). Only the potential's own saddle, which lies close by, was followed downhill to both sides.", "check_against_measurements": "This kind of step is unchecked, as the check had no such case. A check on 9 measured activation energies (of β-hydride elimination from alkyls of B, Al and Ga, and of the decay of SiH4, Si2H6 and GeH4) missed its marks, as only 5 gave a saddle in PBE0. With ωB97M-V added for such saddles, 9 of the same cases give one, and ωB97M-V is off by a mean of 10 kJ/mol (6.3%), and most on Si2H6, whose saddle lies under its products. Its changes between like molecules are 83% off, and too few are clear for a verdict.", "notes": ["The saddle lies below the separate reactants, which first bind to each other."], "from_the_separate_reactants_to_the_saddle_without_tunnelling": {"enthalpy_at_298_K_kJ_per_mol": {"ωB97M-V": -18.9, "PBE0-D3(BJ)": -24.8, "r²SCAN-D4": -31.0, "ωB97M(2)": -17.1, "CCSD(T)": -16.4}, "agreement": "The 5 values agree on its sign. They span 15 kJ/mol, or 77% of ωB97M-V's.", "its_parts_kJ_per_mol": {"ωB97M-V electronic energy": -13.2, "spin–orbit shift": 0.0, "PBE0-D3(BJ) zero-point energy": 0.1, "heating to 298 K": -5.7}, "PBE0-D3(BJ)_entropy_at_298_K_J_per_mol_K": -147, "ωB97M-V_Gibbs_energy_at_1_bar_kJ_per_mol": {"298 K": 25, "500 K": 55, "700 K": 85}, "D3(BJ)_dispersion's_part_of_PBE0's_value_kJ_per_mol": -10.6}, "saddle_in_PBE0-D3(BJ)": {"imaginary_wavenumber_cm⁻¹": 838, "breaking": [{"bond": "O–H", "length_Å": 1.143, "order": 0.48}, {"bond": "Ga–N", "length_Å": 1.965, "order": 0.61}], "forming": [{"bond": "N–H", "length_Å": 1.396, "order": 0.35}, {"bond": "Ga–O", "length_Å": 2.073, "order": 0.36}], "moving_hydrogen's_intrinsic_charge_e": 0.35, "centre's_intrinsic_charge_e": 0.99, "atoms_Å": "Ga 0.000 0.000 0.000; C 1.801 -1.800 -1.399; N 0.902 -0.686 -1.440; C 0.729 -0.150 -2.762; H 2.804 -1.538 -1.772; H 1.929 -2.174 -0.379; H 1.448 -2.644 -2.013; H 0.052 0.705 -2.743; H 0.312 -0.893 -3.459; H 1.683 0.191 -3.193; C 2.519 0.494 1.406; N 1.090 0.343 1.598; C 0.601 1.213 2.651; H 3.063 0.252 2.327; H 2.789 1.520 1.124; H 2.872 -0.168 0.615; H 0.750 2.275 2.418; H -0.464 1.047 2.818; H 1.126 1.008 3.592; C -2.505 0.429 -1.212; N -1.481 1.004 -0.378; C -1.973 2.081 0.435; H -2.097 -0.372 -1.832; H -2.931 1.184 -1.888; H -3.340 0.006 -0.631; H -1.166 2.554 0.994; H -2.743 1.763 1.159; H -2.430 2.859 -0.192; O -0.285 -1.594 1.294; H 0.539 -0.932 1.729; H 0.021 -2.459 1.016"}}, "rates": {"method": "Transition-state theory for this one path, with no tunnelling or recrossing, for a free precursor molecule in 100 Pa of the co-reactant. It's capped where the step or its reverse would outrun the collisions of hard spheres 5 Å across. Where the two bind by over about 90 kJ/mol, most of the precursor can be held as their complex, and reacts more slowly than this. It's the forward rate alone, in the high-pressure limit, so a small molecule at a reactor's pressure can be far slower, and a surface far faster. The rates aren't checked against measurements, and an error of 10 kJ/mol changes one 8-fold at 300 °C. The methods share their entropies, whose error can be tenfold too, and isn't in the spread.", "200 °C": {"log10_of_the_rate_per_s": {"ωB97M-V": 4.3, "PBE0-D3(BJ)": 5.0, "r²SCAN-D4": 5.7, "ωB97M(2)": 4.1, "CCSD(T)": 4.1}, "spread_across_methods_in_powers_of_ten": 1.6, "in_ωB97M-V": {"set_by": "the saddle", "ΔH_kJ_per_mol": -19, "log10_of_the_prefactor_of_exp(−ΔH/RT)_per_s": 2.2}}, "300 °C": {"log10_of_the_rate_per_s": {"ωB97M-V": 4.0, "PBE0-D3(BJ)": 4.6, "r²SCAN-D4": 5.1, "ωB97M(2)": 3.9, "CCSD(T)": 3.8}, "spread_across_methods_in_powers_of_ten": 1.3, "in_ωB97M-V": {"set_by": "the saddle", "ΔH_kJ_per_mol": -18, "log10_of_the_prefactor_of_exp(−ΔH/RT)_per_s": 2.3}}, "400 °C": {"log10_of_the_rate_per_s": {"ωB97M-V": 3.8, "PBE0-D3(BJ)": 4.3, "r²SCAN-D4": 4.8, "ωB97M(2)": 3.7, "CCSD(T)": 3.6}, "spread_across_methods_in_powers_of_ten": 1.1, "in_ωB97M-V": {"set_by": "the saddle", "ΔH_kJ_per_mol": -18, "log10_of_the_prefactor_of_exp(−ΔH/RT)_per_s": 2.5}}}, "species": [{"species": "Ga(NMe2)3", "name": "tris(dimethylamido)gallium", "formula": "C6H18GaN3", "spin": "singlet", "starts_relaxed": {"by the learned potential": 32, "by DFT, until clearly higher": 1}, "in_PBE0-D3(BJ)": {"bonds_to_the_centre": [{"ligand": "NMe2", "count": 3, "distances_Å": {"Ga–N": 1.815}, "bond_order": 0.93, "relaxed_force_constant_N_per_m": 361, "ligand's_intrinsic_charge_e": -0.31}], "angles_degrees": {"N–Ga–N": [120]}, "centre's_charge_e": {"intrinsic": 0.94, "Bader": 1.67}, "dipole_moment_D": 0.0, "highest_filled_level_eV": -5.77, "orbital_gap_eV": 5.49, "zero_point_energy_kJ_per_mol": 645.0, "entropy_at_298_K_J_per_mol_K": 504, "strongest_harmonic_infrared_bands_[cm⁻¹,km/mol]": [[1016, 371], [1251, 190], [2963, 776], [2990, 340], [3110, 118]], "atoms_Å": "Ga 0.000 0.000 0.000; C 1.768 -1.932 -1.169; N 0.736 -0.951 -1.360; C 0.346 -0.796 -2.735; H 2.694 -1.666 -1.701; H 2.012 -2.042 -0.111; H 1.458 -2.921 -1.539; H -0.414 -0.021 -2.841; H -0.063 -1.728 -3.155; H 1.201 -0.508 -3.366; C 2.383 0.299 1.571; N 0.947 0.287 1.522; C 0.334 0.527 2.800; H 2.780 -0.487 2.232; H 2.766 1.259 1.948; H 2.809 0.145 0.578; H 0.599 1.516 3.206; H -0.753 0.478 2.727; H 0.648 -0.219 3.545; C -2.679 0.084 -1.023; N -1.683 0.661 -0.162; C -2.152 1.814 0.557; H -2.295 -0.805 -1.524; H -3.012 0.790 -1.799; H -3.574 -0.217 -0.459; H -1.359 2.240 1.172; H -2.998 1.572 1.218; H -2.497 2.603 -0.128"}}, {"species": "H2O", "name": "water", "formula": "H2O", "smiles": "O", "spin": "singlet"}, {"species": "Ga(NMe2)2(OH)", "name": "bis(dimethylamido)(hydroxo)gallium", "formula": "C4H13GaN2O", "spin": "singlet", "starts_relaxed": {"by the learned potential": 32, "by DFT, until clearly higher": 1}, "in_PBE0-D3(BJ)": {"bonds_to_the_centre": [{"ligand": "NMe2", "count": 2, "distances_Å": {"Ga–N": 1.81}, "bond_order": 0.92, "relaxed_force_constant_N_per_m": 371, "ligand's_intrinsic_charge_e": -0.32}, {"ligand": "OH", "count": 1, "distances_Å": {"Ga–O": 1.786}, "bond_order": 0.84, "relaxed_force_constant_N_per_m": 356, "ligand's_intrinsic_charge_e": -0.45}], "angles_degrees": {"N–Ga–N": [127], "N–Ga–O": [113, 120]}, "centre's_charge_e": {"intrinsic": 1.06, "Bader": 1.73}, "dipole_moment_D": 1.76, "highest_filled_level_eV": -5.92, "orbital_gap_eV": 5.45, "zero_point_energy_kJ_per_mol": 465.8, "entropy_at_298_K_J_per_mol_K": 462, "strongest_harmonic_infrared_bands_[cm⁻¹,km/mol]": [[830, 116], [1017, 195], [1248, 142], [2972, 411], [3002, 206]], "atoms_Å": "Ga 0.000 0.000 0.000; C 1.578 -2.254 0.853; N 0.464 -1.374 1.083; C -0.267 -1.690 2.282; H 1.256 -3.305 0.832; H 2.055 -2.045 -0.104; H 2.344 -2.166 1.638; H -1.096 -0.996 2.433; H 0.372 -1.630 3.174; H -0.683 -2.707 2.249; C 2.431 0.570 -1.443; N 1.017 0.764 -1.276; C 0.445 1.680 -2.230; H 2.673 0.099 -2.407; H 2.841 -0.058 -0.651; H 2.969 1.529 -1.409; H -0.621 1.815 -2.045; H 0.569 1.320 -3.261; H 0.924 2.668 -2.171; O -1.620 0.738 0.150; H -2.230 0.236 0.689"}}, {"species": "HNMe2", "name": "dimethylamine", "formula": "C2H7N", "smiles": "CNC", "spin": "singlet"}], "run_times": ["search over shapes, conformers and spins, with the learned potential OrbMol-v2, 4 runs (3 to 28 atoms): 13 to 234 s each on 4 vCPUs (AMD EPYC).", "PBE0-D3(BJ) relaxations and vibrations, in the DFT code (28 atoms): 176 s on 16 vCPUs (AMD EPYC).", "single points in four functionals, with PBE0's charges and bond orders, in the DFT code, 2 runs (28 to 31 atoms): 123 to 133 s each on 16 vCPUs (AMD EPYC).", "PBE0-D3(BJ) relaxations and vibrations, in the DFT code, 2 runs (3 to 10 atoms): 7 to 17 s each on 4 vCPUs (AMD EPYC).", "single points in four functionals, with PBE0's charges and bond orders, in the DFT code, 2 runs (3 to 10 atoms): 13 to 28 s each on 4 vCPUs (AMD EPYC).", "PBE0-D3(BJ) relaxations and vibrations, in the DFT code (21 atoms): 204 s on 8 vCPUs (AMD EPYC).", "single points in four functionals, with PBE0's charges and bond orders, in the DFT code (21 atoms): 153 s on 8 vCPUs (AMD EPYC).", "CCSD(T) in a triple-zeta basis, and MP2 in a quadruple-zeta one, in the DFT code, 2 runs (28 to 31 atoms): 38 to 53 s each on one H200.", "CCSD(T) in a triple-zeta basis, and MP2 in a quadruple-zeta one, in the DFT code (3 atoms): 3 s on 4 vCPUs (AMD EPYC).", "CCSD(T) in a triple-zeta basis, and MP2 in a quadruple-zeta one, in the DFT code (21 atoms): 333 s on 32 vCPUs (AMD EPYC).", "CCSD(T) in a triple-zeta basis, and MP2 in a quadruple-zeta one, in the DFT code (10 atoms): 11 s on 8 vCPUs (AMD EPYC).", "search for the saddle point, with the learned potential OrbMol-v2 (31 atoms): 1,282 s on 4 vCPUs (AMD EPYC).", "PBE0-D3(BJ) saddle search and vibrations, in the DFT code (31 atoms): 166 s on 16 vCPUs (AMD EPYC)."]}